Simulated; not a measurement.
{"series": "exchange with a surface group, as the site's atoms change (reaction: GeCl₄(g) + H* → GeCl₃* + HCl(g); crystal: Ge; face: (001)-2×1; cover of the other sites: H)", "what_changes": "the site's atoms", "about": "These values are gathered from the members' own records, and the series may have further members that aren't given here. A pair of members is compared in the methods that have both. The methods disagree on it if two put it in opposite orders, each by more than any stated margin, and it's otherwise too close to tell if one is within that margin. Signs are counted likewise. A percentage is null where the mean size is within the margin. Agreement between methods doesn't show that they're right.", "quantities": [{"quantity": "the reaction energy, in eV", "methods_and_checks": ["Plane-wave PAW DFT on slabs in the DFT code, with no zero-point terms. A learned potential proposed the structures, r²SCAN+rVV10 converged them, and any other method is a single point on those. This sort of step hasn't been checked against measurements. Where 17 of our saddles' energies from the gas were set against experiments, mostly for small molecules on silicon and metals, r²SCAN+rVV10 was off by 0.38 eV on average (70% of their mean size), and too low in 16. On the same structures the error was 0.30 eV (55%) in rev-vdW-DF2, 0.28 eV (51%) in RPBE. RPBE has no dispersion term, so can put a state that dispersion binds, as it does a large adsorbed molecule, far too high. The methods' agreement is therefore also counted without it."], "members": [{"member": "at a surface Ge atom", "r²SCAN+rVV10": -0.46, "HSE06-D3(BJ)": -0.72, "rev-vdW-DF2": -0.55, "RPBE": 0.01, "ωB97M-V": -0.53}, {"member": "at a surface Sn atom next to Ge", "r²SCAN+rVV10": -0.53, "HSE06-D3(BJ)": -0.78, "rev-vdW-DF2": -0.64, "RPBE": -0.17, "ωB97M-V": -0.57}], "agreement": {"margin": 0.03, "all methods but RPBE": {"on_each_member's_sign": {"agree": 2, "disagree": 0}, "on_each_pair's_order": {"agree": 1, "disagree": 0}}, "all methods": {"on_each_member's_sign": {"agree": 1, "disagree": 0, "too_close_to_tell": 1}, "on_each_pair's_order": {"agree": 1, "disagree": 0}}, "HSE06-D3(BJ) against r²SCAN+rVV10": {"on_each_member's_sign": {"agree": 2, "disagree": 0}, "on_each_pair's_order": {"agree": 1, "disagree": 0}, "mean_difference": -0.255, "mean_absolute_difference_as_percent_of_the_mean_size": 51.5, "mean_absolute_difference_in_changes_between_members_as_percent_of_their_mean_size": 14.3}, "rev-vdW-DF2 against r²SCAN+rVV10": {"on_each_member's_sign": {"agree": 2, "disagree": 0}, "on_each_pair's_order": {"agree": 1, "disagree": 0}, "mean_difference": -0.1, "mean_absolute_difference_as_percent_of_the_mean_size": 20.2, "mean_absolute_difference_in_changes_between_members_as_percent_of_their_mean_size": 28.6}, "ωB97M-V against r²SCAN+rVV10": {"on_each_member's_sign": {"agree": 2, "disagree": 0}, "on_each_pair's_order": {"agree": 1, "disagree": 0}, "mean_difference": -0.055, "mean_absolute_difference_as_percent_of_the_mean_size": 11.1, "mean_absolute_difference_in_changes_between_members_as_percent_of_their_mean_size": 42.9}, "RPBE against r²SCAN+rVV10": {"on_each_member's_sign": {"agree": 1, "disagree": 0, "too_close_to_tell": 1}, "on_each_pair's_order": {"agree": 1, "disagree": 0}, "mean_difference": 0.415, "mean_absolute_difference_as_percent_of_the_mean_size": 83.8, "mean_absolute_difference_in_changes_between_members_as_percent_of_their_mean_size": 157.1}}}]}